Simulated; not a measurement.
{"formula": "C13H14O3S", "space_group": "P-1", "property": "effective masses", "method": {"name": "r²SCAN+rVV10 without spin–orbit coupling or phonons, as the bare bands' conductivity masses, averaged over each edge's carriers at 300 K", "program": "The DFT code and BoltzTraP2 26.3.1"}, "notes": ["A carrier's mass is the harmonic mean over directions.", "The distance to the next band is the least at one k-point, among the states within 0.1 eV of the edge.", "A density-of-states mass gives the effective density of states at 300 K, and can lie under the conductivity mass where a band isn't parabolic.", "Values are capped at 50 mₑ. A heavier mass is only rough, and the interpolation's noise can make it far too light.", "Coordinates of k are in the reciprocal axes of the conventional cell.", "The remaining notes are on the crystal's structure and ground state.", "In a crystal of molecules, the gap in r²SCAN+rVV10 was typically 35 to 45% narrower than by G₀W₀ in our tests."], "caution": "Some of these results are doubtful; see the notes after them.", "values": {"electron_mass_mₑ": 3.4, "electron_masses_by_direction_mₑ": {"at 12° from the normal to the ab plane": 1.6, "at 21° from [110]": 4.9, "at 9° from [1−10]": 19}, "electron_density_of_states_mass_mₑ": 4.3, "effective_density_of_conduction_states_at_300_K_per_cm3": 2.3e+20, "conduction_bottom_at": "zone-boundary point k = (0, 0.5, −0.5)", "distance_to_the_next_conduction_band_eV": 0.26, "hole_mass_mₑ": 24, "hole_masses_by_direction_mₑ": {"at 16° from [1−10]": 14, "at 9° from [10−1]": 30, "at 4° from [111]": "over 50"}, "hole_density_of_states_mass_mₑ": 15, "effective_density_of_valence_states_at_300_K_per_cm3": 1.4e+21, "valence_top_at": "near k = (0.17, 0.33, −0.04)", "distance_to_the_next_valence_band_eV": 0.06}, "structure": {"cell": {"a": 7.021, "b": 9.432, "c": 9.96, "alpha": 112.93, "beta": 94.37, "gamma": 104.04}, "sites": [["C", "2i", 0.0898, 0.2319, 0.4132], ["C", "2i", 0.1186, 0.2839, 0.6822], ["C", "2i", 0.1421, 0.345, 0.5758], ["C", "2i", 0.1782, 0.39, 0.8317], ["C", "2i", 0.1809, 0.3721, 0.9687], ["C", "2i", 0.2217, 0.5119, 0.6209], ["C", "2i", 0.2585, 0.555, 0.8726], ["C", "2i", 0.2616, 0.5232, 0.0804], ["C", "2i", 0.2737, 0.198, 0.3495], ["C", "2i", 0.2806, 0.6203, 0.7702], ["C", "2i", 0.2671, 0.087, 0.9105], ["C", "2i", 0.3088, 0.5841, 0.243], ["C", "2i", 0.3734, 0.1099, 0.4149], ["H", "2i", -0.0168, 0.1183, 0.397], ["H", "2i", 0.0184, 0.2831, 0.3495], ["H", "2i", 0.0534, 0.1558, 0.6482], ["H", "2i", 0.2304, 0.1221, 0.2296], ["H", "2i", 0.2364, 0.5591, 0.5374], ["H", "2i", 0.2403, 0.6791, 0.2964], ["H", "2i", 0.1986, 0.961, 0.8867], ["H", "2i", 0.2518, 0.4855, 0.2743], ["H", "2i", 0.2954, 0.0972, 0.8081], ["H", "2i", 0.3401, 0.7486, 0.8024], ["H", "2i", 0.3845, 0.3086, 0.3629], ["H", "2i", 0.3817, 0.9341, 0.5497], ["H", "2i", 0.4073, 0.1352, 0.9897], ["H", "2i", 0.4708, 0.6336, 0.2833], ["O", "2i", 0.2857, 0.0258, 0.4727], ["O", "2i", 0.3076, 0.6366, 0.0242], ["O", "2i", 0.4376, 0.8718, 0.5972], ["S", "2i", 0.0878, 0.1921, 0.9857]], "relaxed_in": "r²SCAN+rVV10", "starting_structure": "a measured one from the Crystallography Open Database"}, "ground_state": {"method": "r²SCAN+rVV10", "program": "dft", "energy_above_hull_meV_per_atom": 151, "magnetic_order": "none"}, "notes_on_the_results": {"notes": ["Holes, whose edge lies at a point near k = (0.17, 0.33, −0.04): 13.8 mₑ at 16° from [1−10], 30.0 at 9° from [10−1] and 59 at 4° from [111], with a harmonic mean of 24.5. Their density-of-states mass, with all bands and valleys, is 14.7 mₑ. At the edge's own wavevector, the next band lies 0.16 eV lower. Among the states within 0.1 eV of the edge, that vertical distance falls to about 0.06 eV.", "HSE06 puts the valence top at zone-boundary point k = (0, 0.5, 0), so the holes' masses may differ from these.", "The remaining notes are on the crystal's structure and ground state.", "Its volume ends 6% smaller than in the measured structure from which it began. The calculation leaves out thermal and zero-point expansion."], "on_the_method": {"known_error": "We have no test on crystals of molecules or on bands as narrow as its electrons' and holes', whose masses depend strongly on the functional, and whose real carriers often hop as small polarons."}}, "run_times": {"this_property": ["r²SCAN+rVV10 single point with band energies, 6 runs (62 atoms, 24 k-points): from 13 s (bands at 1 k-point) to 73 s (bands at 320 k-points) on 16 vCPUs (Intel Xeon), summing to 4.9 min.", "BoltzTraP2, band interpolation and Boltzmann transport (62 atoms, 6 bands, 580 irreducible k-points): 5 s on 4 vCPUs (AMD EPYC).", "Together these used 78 vCPU-minutes."]}}